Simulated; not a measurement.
{"formula": "Ti2CN", "space_group": "P4/mmm", "property": "core-level binding energy in X-ray photoemission", "of": {"line": "C 1s"}, "method": {"name": "HSE06 without the valence electrons' spin–orbit coupling, with a core electron lifted to the Fermi level on one atom in a supercell of 64 atoms, and the valence electrons relaxed (ΔSCF)", "program": "dft", "known_error": "In our tests without moments, this calculation in HSE06 missed 25 measured lines of B to Ti by 0.45 eV on average, mostly on the low side."}, "notes": ["The energies are the calculation's own, with no measured line to set their scale. In the supercell, the DFT code's search for a lower state of the electrons was off. Satellites, vibrations and surfaces are left out."], "caution": "The crystal's structure or ground state is in some doubt; see the notes after the results.", "values": {"binding_energy_from_the_fermi_level_eV": 281.76, "counted_from": "the Fermi level"}, "structure": {"cell": {"a": 3.025, "c": 4.275}, "sites": [["Ti", "1a", 0, 0, 0], ["Ti", "1d", 0.5, 0.5, 0.5], ["C", "1b", 0, 0, 0.5], ["N", "1c", 0.5, 0.5, 0]], "relaxed_in": "r²SCAN", "starting_structure": "an ordered model of a disordered alloy, made by putting other elements into a structure from the Materials Project or the Crystallography Open Database and relaxing it with the learned potential PET-OMat"}, "ground_state": {"method": "r²SCAN", "program": "dft", "energy_above_hull_meV_per_atom": 6, "magnetic_order": "none"}, "notes_on_the_results": {"notes": ["The same calculation in plain r²SCAN gives 281.91 eV. Part of that difference is the core's own, and alike in all of the element's crystals.", "The remaining notes are on the crystal's structure and ground state.", "The crystal lies 6 meV per atom above another structure of this formula, one from our own calculations in space group I4_1/amd."]}, "run_times": {"this_property": ["HSE06 single point (4 atoms, 576 k-points): 23 s on 16 vCPUs (AMD EPYC).", "HSE06 ΔSCF core-level binding energy from a ground state and a spin-polarised core-hole run (64 atoms, 36 k-points): 31 min on 32 vCPUs (AMD EPYC).", "r²SCAN single point (4 atoms, 576 k-points): 12 s on 4 vCPUs (Intel Xeon).", "r²SCAN ΔSCF core-level binding energy from a ground state and a spin-polarised core-hole run (64 atoms, 36 k-points): 42 s on 16 vCPUs (AMD EPYC).", "Together these used 17 vCPU-hours."]}}